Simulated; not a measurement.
{"formula": "Ce5AgPb3", "space_group": "P6_3/mcm", "property": "a calculation that gave no result", "of": {"calculation": "relaxation and ground state"}, "method": {"name": "r²SCAN", "program": "dft"}, "structure": {"cell": {"a": 9.757, "c": 6.663}, "sites": [["Ce", "4d", "1/3", "2/3", 0], ["Ce", "6g", 0.2805, 0, 0.25], ["Ag", "2b", 0, 0, 0], ["Pb", "6g", 0.6284, 0, 0.25]], "relaxed_in": null, "starting_structure": "a calculated one from the Materials Project"}, "notes_on_the_results": {"notes": ["The electrons settled in another state when the bands were calculated."]}, "run_times": {"relaxation_and_ground_state": ["r²SCAN single point (18 atoms, 36 k-points, spin-polarised): 4.7 min on 4 vCPUs (AMD EPYC).", "r²SCAN single point, 10 runs (spin-polarised): from 75 s (18 atoms, 96 k-points, light settings) to 26 min (18 atoms, 200 k-points) on 16 vCPUs (AMD EPYC), summing to 74 min.", "r²SCAN relaxation, 3 runs (18 atoms, spin-polarised): from 6.0 min (96 k-points, 8 steps) to 81 min (96 k-points, 14 steps) on 16 vCPUs (AMD EPYC), summing to 1.9 h.", "r²SCAN single point (18 atoms, 96 k-points, light settings): 24 s on 4 vCPUs (AMD EPYC).", "r²SCAN single point, 2 runs (36 atoms, spin-polarised): 8.9 min (48 k-points, light settings) and 29 min (100 k-points) on 16 vCPUs (AMD EPYC).", "r²SCAN relaxation, with its SCF unconverged (18 atoms, 96 k-points, spin-polarised): 8.4 min on 16 vCPUs (AMD EPYC).", "r²SCAN relaxation (36 atoms, 45 k-points, spin-polarised, 8 steps): 30 min on 16 vCPUs (AMD EPYC).", "r²SCAN single point with band energies, 5 runs (18 atoms, 200 k-points, bands at 82 k-points, spin-polarised): 12 to 37 min each on 16 vCPUs (AMD EPYC), summing to 1.7 h.", "Together these used 98 vCPU-hours."]}}